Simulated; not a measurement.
{"formula": "Tl5YF8", "space_group": "I-4", "property": "relaxed structure and formation energy", "method": {"name": "r²SCAN", "program": "our DFT code", "known_error": "On oxides and halides in our tests, it missed measured formation enthalpies by 0.07 eV per atom and volumes by 1% on average. Its competing phases and elements may have used any of our builds. Put on one zero, their energies agreed within 0.13 meV per atom in nine of ten, but about one magnetic run in fifty ended in another state."}, "notes": ["A learned potential took the relaxation's first steps, and DFT finished it. No distortion of lower symmetry was looked for, except any that an order of spins or orbitals brings, so the crystal may be unstable against one.", "The values with spin–orbit coupling rest on a further run, with no atom moved. All the others leave it out. In our tests on six compounds, our DFT code and VASP differed by 0.01 eV per atom on average in the coupling's effect on the formation energy.", "The hull is built from a list of measured and predicted phases of these elements, in the same method. Most of those were relaxed by a learned potential and then loosely by DFT, which in a few left the potential's cell as it was.", "In our tests the cohesive energies of 22 transition metals missed by 0.4 eV per atom on average, and a compound carries its elements' errors in proportion.", "Without spin–orbit coupling, which lowers free atoms of Tl, Pb, Bi and Po, the cohesive energy is too high.", "A label such as Tl1 counts that element's sites, in the structure's order.", "Our list of phases has no other structure of this formula, so none was compared.", "The gap of a halide in r²SCAN is typically 25 to 35% too narrow, by our tests.", "With spin–orbit coupling a gap in r²SCAN is usually too narrow, so it needn't be nearer the real one than the gap without."], "structure": {"cell": {"a": 7.783, "c": 8.491}, "sites": [["Tl", "2a", 0, 0, 0], ["Tl", "8g", 0.1084, 0.2622, 0.6255], ["Y", "2c", 0, 0.5, 0.25], ["F", "8g", 0.0607, 0.3375, 0.0289], ["F", "8g", 0.0783, 0.232, 0.3299]], "relaxed_in": "r²SCAN", "before_relaxation": {"source": "a calculated one from the Alexandria database", "space_group": "I-4", "cell": {"a": 7.941, "c": 8.693}, "sites": [["Tl", "2a", 0, 0, 0], ["Tl", "8g", 0.1121, 0.2641, 0.6211], ["Y", "2c", 0, 0.5, 0.25], ["F", "8g", 0.0577, 0.3362, 0.0304], ["F", "8g", 0.0744, 0.2338, 0.3294]]}}, "values": {"formation_energy_eV_per_atom": -2.608, "energy_above_hull_meV_per_atom": 24, "cohesive_energy_eV_per_atom": 4.15, "band_gap_eV": 3.49, "gap_is_direct": false, "least_direct_gap_eV": 3.5, "density_g_per_cm3": 8.15, "volume_Å3_per_atom": 18.37, "magnetic_order": "none", "formation_energy_with_spin_orbit_eV_per_atom": -2.543, "band_gap_with_spin_orbit_eV": 3.29, "least_direct_gap_with_spin_orbit_eV": 3.31, "dimensions_of_bonding": 3, "is_polar": false, "nearest_neighbours_Å": {"Y–F": 2.28, "Tl–F": 2.53}, "neighbours": {"Tl1": "4 F at 2.68 Å [TlF₄ square]", "Tl2": "7 F at 2.53 to 3.03 Å [1 more F at 3.49 Å]", "Y": "8 F (4 at 2.28 and 4 at 2.31 Å) [YF₈ triangular dodecahedron]", "F1": "1 Y at 2.31 Å and 4 Tl at 2.68 to 2.84 Å", "F2": "1 Y at 2.28 Å and 4 Tl (1 at 2.53 and 3 at 2.84 to 3.03 Å)"}, "shortest_distances_of_other_pairs_Å": {"Tl–Tl": 3.57, "Tl–Y": 3.78}, "lowest_mixture_of_other_formulas": [{"formula": "TlF", "space_group": "Pbcm", "share_of_atoms": 0.667, "formation_energy_eV_per_atom": -1.882, "structure_is_from": "the Materials Project"}, {"formula": "TlY3F10", "space_group": "P6_3mc", "share_of_atoms": 0.333, "formation_energy_eV_per_atom": -4.131, "structure_is_from": "the Materials Project"}], "energy_above_that_mixture_meV_per_atom": 24}, "notes_on_the_results": {"notes": ["Through its 4 F, Tl1 shares edges with 4 Tl, and corners with 4 Tl (Tl–F–Tl 140°) and 4 Y. Through its 7 F, Tl2 shares faces with 2 Tl and 2 Y, edges with 3 Tl, and corners with 9 Tl and 1 Y. Through its 8 F, Y shares faces with 8 Tl, and corners with 8 Tl.", "The formation energy is relative to hcp Tl, hcp Y (ferromagnetic in r²SCAN, unlike the real metal; the moments lower that metal by about 40 meV per Y atom) and F₂ molecules.", "No moments survive from a start with parallel spins.", "The band gap is indirect, from Γ to a point near k = (0, 0, 0.22). At their nearest, the two edges' k-points lie 0.16 Å⁻¹ apart. The least direct gap lies at Γ. Here k is in the reciprocal axes of the conventional cell."]}, "run_times": {"relaxation_and_ground_state": ["The learned potential PET-MAD, first guess at the structure, which DFT may not use (14 atoms): 9 s on 4 vCPUs (Intel Xeon).", "Our DFT code, r²SCAN single point, 2 runs (14 atoms): 11 s (3×3×3 k-mesh) and 14 s (32 k-points, spin-polarised) on 4 vCPUs (Intel Xeon).", "Our DFT code, r²SCAN relaxation (14 atoms, 32 k-points, 7 steps): 34 s on 4 vCPUs (Intel Xeon).", "Our DFT code, r²SCAN relaxation (14 atoms, 192 k-points, 2 steps): 10 s on 16 vCPUs (Intel Xeon).", "Our DFT code, r²SCAN single point with band energies, 4 runs (14 atoms, 32 k-points): from 7 s (bands at 11 k-points) to 34 s (bands at 44 k-points) on 4 vCPUs (Intel Xeon), summing to 72 s.", "Our DFT code, r²SCAN+SOC single point with band energies, 2 runs (14 atoms, 3×3×3 k-mesh): 6 s (with a search for the band edges over many further k-points) and 12 s (bands at 9 k-points) on 16 vCPUs (Intel Xeon).", "Together these used 17 vCPU-minutes."]}}